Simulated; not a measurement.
{"formula": "Sr5CaAu6", "space_group": "Immm", "property": "plasma frequency and Fermi velocity", "method": {"name": "r²SCAN", "program": "The DFT code and BoltzTraP2 26.3.1", "known_error": "In our tests on 28 metals, its plasma frequencies missed the measured ones by 13% in the median and were mostly too high, most of all in the magnets Fe and FeSn, at 1.7 and 2.6 times the measured."}, "notes": ["BoltzTraP2 interpolated the bands from 5117 irreducible k-points. The sums over the Fermi surface are at 300 K, without spin–orbit coupling. The plasma frequency is Drude's, unscreened. All electrons are taken to have one mean free path λ, which isn't calculated. Correlations that make electrons heavier are left out."], "structure": {"cell": {"a": 5.353, "b": 7.517, "c": 16.034}, "sites": [["Sr", "2a", 0, 0, 0], ["Sr", "4i", 0, 0, 0.332], ["Sr", "4j", 0.5, 0, 0.1647], ["Ca", "2d", 0.5, 0, 0.5], ["Au", "4h", 0, 0.2348, 0.5], ["Au", "8l", 0, 0.258, 0.1623]], "relaxed_in": "r²SCAN", "starting_structure": "a calculated one from the Alexandria database"}, "values": {"plasma_frequency_eV": 5.39, "rms_fermi_velocity_1e5_m_per_s": 6.67, "resistivity_times_mean_free_path_1e-16_ohm_m2": 12.0, "lowest_plasma_frequency_eV": 5.24, "highest_plasma_frequency_eV": 5.59, "resistivity_times_mean_free_path_along_best_axis_1e-16_ohm_m2": 11.4, "resistivity_times_mean_free_path_along_worst_axis_1e-16_ohm_m2": 12.7}, "ground_state": {"method": "r²SCAN", "program": "dft", "energy_above_hull_meV_per_atom": 63, "magnetic_order": "none"}, "notes_on_the_results": {"notes": ["The plasma frequency is 5.59 eV along b, 5.35 along c and 5.24 along a, with a root mean square of 5.39. On their own k-mesh, these sums have 0.67 states per eV and atom at the Fermi level.", "The resistivity times λ is 11.4 × 10⁻¹⁶ Ω m² along b, 12.0 along c and 12.7 along a, with a harmonic mean of 12.0."]}, "run_times": {"this_property": ["r²SCAN single point with band energies, 18 runs (12 atoms, 144 k-points): from 12 s (bands at 48 k-points) to 44 s (bands at 320 k-points) on 16 vCPUs, summing to 9.1 min.", "BoltzTraP2, band interpolation and Boltzmann transport, 5 runs (12 atoms, 8 bands): from 5 s (48 irreducible k-points) to 24 s (2,002 irreducible k-points) on 4 vCPUs (AMD EPYC), summing to 55 s.", "BoltzTraP2, band interpolation and Boltzmann transport (12 atoms, 8 bands, 5,117 irreducible k-points): 85 s on 32 vCPUs (AMD EPYC).", "Together these used 3.2 vCPU-hours."]}}